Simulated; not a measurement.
{"fragment": "Ir(CH2CHCCH2)", "formula": "IrC4H5", "face": "Ir(211)", "about": "Part of a network of reactions for the thermal atomic layer deposition of Ir on itself. The slab was cut from the crystal at rev-vdW-DF2's lattice (a = 3.859 Å), and is 8.5 Å thick, with its lowest 50% of atoms held. It has (111) terraces three atoms wide, between (100) steps. In rev-vdW-DF2's tests of this slab with Cl, CO and an adatom, a finer k-mesh than the energies' moved an energy of adsorption by up to 0.008 eV (0.4%), a wider cell (where the site was the same) by 0.009 eV (0.5%), and more held layers by 0.02 eV (1.2%), where the percentages are of those energies' mean size.", "method": "Plane-wave PAW DFT. rev-vdW-DF2 made the structures and vibrations, from starts that learned potentials proposed, and r²SCAN+rVV10, optB88-vdW and RPBE are single points on those structures. optB88-vdW is close kin to rev-vdW-DF2, so their agreement shows little, and RPBE has no dispersion, so it binds large fragments too weakly. A star marks what is adsorbed. Each fragment is alone in its cell on a clean face, where a film that grows is crowded and rough. Energies are electronic, with no zero-point energy unless they say so. The slab is Ir72, with its lowest 36 atoms held, in a cell of 1.09 nm² by 25 Å, with a dipole correction. Its k-mesh is 2×2 shifted for structures and 3×3 shifted for energies, which are extrapolated from a Gaussian smearing of 0.2 eV. Each energy had a search for lower electronic states. rev-vdW-DF2's also tested for a magnet, and the other methods have spin only where it found one. Free molecules and solids were relaxed in rev-vdW-DF2 too, in cells and meshes of their own, and each method has one cutoff for them and the slab. Atoms count as bonded within 1.22 times the sum of their covalent radii plus 0.1 Å, and hollows of different stacking aren't told apart. Wavenumbers are with the slab held still, so by the reduced mass the stretch of a bond to one of its atoms is too low, by up to about half where that atom is much the lighter.", "search": "The learned potential PET-MAD relaxed 112 starts, which were made by docking it at random sites. It then tried 96 changes to the lowest. Another learned potential relaxed 144 more starts. DFT relaxed 5 of the proposed structures.", "known_errors": ["Against 9 binding energies of H, O and small molecules on Ru, Rh and Ir, derived from measurements, the mean absolute error was 0.33 eV (29% of the mean size) in rev-vdW-DF2, 0.49 (43%) in r²SCAN+rVV10, 0.33 (29%) in optB88-vdW and 0.29 (25%) in RPBE. In rev-vdW-DF2, all of them were too strong. RPBE's error is mostly that of NH₃ and two alkanes, which it binds too weakly or not at all. In rev-vdW-DF2, 7 differences between them of over 0.2 eV (0.61 on average) were 25% off, and 100% had the right sign. So rev-vdW-DF2 missed our pass mark (0.2 eV and 25%, with differences under 50% off and 85% right in sign). Trends between faces are barely tested. No measured case had a halogen, a precursor or a large ligand, or was on Mo or a compound.", "In all 26 whole reactions that were checked against tabulated enthalpies (of metal halides, carbonyls and RuO₄), all four methods put the way from the gaseous precursor to the film too far uphill, by a mean 1.6 to 1.9 eV a molecule (47% to 57% of the mean size). Their spread doesn't show this error, and how it's shared among the steps is unknown.", "A random 75 early fragments were searched again, about three times as hard and from another seed. In rev-vdW-DF2 that found a state over 0.1 eV lower (3% of a mean formation energy) in 6 of them, by at most 0.8 eV. The larger ones among them had had about 50 to 65 starts on PET-MAD, where later ones have 112."], "first_starts_that_became_something_else_on_PET-MAD": {"Ir(CH2CH)(CH2C)*": 2, "Ir(CH2CHC)(CH2)*": 1}, "formation_energy_eV": {"reaction": "Ir(solid) + 4 CH4(g) → Ir(CH2CHCCH2)* + 5.5 H2(g)", "rev-vdW-DF2": 2.83, "r²SCAN+rVV10": 3.02, "optB88-vdW": 2.91, "RPBE": 4.24, "range": "1.41 eV, 43% of their mean size (0.19 eV without RPBE)", "signs": "agree"}, "in_rev-vdW-DF2": {"bonded": "Ir to 5 Ir; C to 1 Ir (×2); C to 2 Ir", "bonds_to_the_slab_Å": {"Ir1–Ir(s)": [2.53, 2.54, 2.6, 2.65, 2.71], "C2–Ir(s)": [2.19], "C5–Ir(s)": [2.04, 2.2], "C6–Ir(s)": [2.25]}, "own_bonds_Å": {"C2–C5": 1.43, "C5–C6": 1.49, "Ir1–C8": 2.09, "C6–C8": 1.49}, "bader_charge_e": -0.25, "bader_charges_e": {"Ir1": 0.1, "C2": -0.11, "C5": -0.22, "C6": -0.08, "C8": -0.15}, "work_function_eV": {"clean": 5.53, "with_it": 4.92}, "d_band_centre_of_the_bonded_atoms_when_clean_eV": -2.05, "largest_move_of_a_slab_atom_Å": 0.16, "wavenumbers_cm-1": "102 127 146 156 184 223 313 329 392 469 508 577 651 723 829 906 939 982 1010 1078 1115 1214 1337 1370 1423 2916 2944 2992 2994 3083", "poses_and_their_eV_above_it_on_the_structures_mesh": [["Ir to 5 Ir; C to 1 Ir (×2); C to 2 Ir", 0.0], ["Ir to 5 Ir; C to 1 Ir (×2)", 0.02], ["Ir to 5 Ir; C to 1 Ir (×2); C to 2 Ir", 0.03], ["Ir to 5 Ir; C to 1 Ir; C to 2 Ir", 0.06], ["Ir to 5 Ir; C to 1 Ir (×2)", 0.06]], "structure_Å": "Ir1 0.00 0.00 0.75; C2 2.44 4.43 2.14; H3 3.35 5.03 2.24; H4 1.65 4.64 2.88; C5 2.50 3.13 1.55; C6 1.32 2.22 1.65; H7 0.42 2.78 1.94; C8 1.26 0.84 2.19; H9 0.74 0.75 3.16; H10 2.22 0.29 2.19; Ir(s) -1.05 1.13 -1.34; Ir(s) 1.16 -0.66 -1.40; Ir(s) 1.38 1.92 -0.57; Ir(s) -2.46 -0.67 0.05; Ir(s) -0.33 -2.41 0.03; Ir(s) 1.77 4.56 0.06; Ir(s) 3.88 2.70 0.11"}, "run_times": ["a search for a fragment's poses with the learned potential PET-MAD (82 atoms): 761 s on 16 vCPUs (Intel Xeon).", "relaxations with a learned potential, and not DFT (82 atoms): 37 s on one shared H100.", "rev-vdW-DF2 relaxation of a slab, 6 runs (72 to 82 atoms): 37 to 295 s each on 16 vCPUs (AMD EPYC, Intel Xeon).", "rev-vdW-DF2 single point on a slab, with a search for lower electronic states, 4 runs (72 to 82 atoms): 23 to 740 s each on 16 vCPUs (AMD EPYC).", "r²SCAN+rVV10 single point on a slab, with a search for lower electronic states, 2 runs (72 to 82 atoms): 120 to 304 s each on 16 vCPUs (AMD EPYC, Intel Xeon).", "optB88-vdW single point on a slab, with a search for lower electronic states, 2 runs (72 to 82 atoms): 48 to 72 s each on 16 vCPUs (AMD EPYC).", "RPBE single point on a slab, with a search for lower electronic states, 2 runs (72 to 82 atoms): 37 to 81 s each on 16 vCPUs (AMD EPYC, Intel Xeon).", "rev-vdW-DF2 force constants of an adsorbate by finite differences in the DFT code, 2 runs (82 atoms): 1,387 to 1,486 s each on 16 vCPUs (Intel Xeon)."]}